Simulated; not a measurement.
{"formula": "Y2CoZn16", "space_group": "R3m", "property": "magnetic ground state among collinear orders", "method": {"name": "r²SCAN", "program": "dft", "known_error": "On metals of V to Ni other than oxides and halides in our tests, it told rightly whether a magnet has a net moment or is an antiferromagnet in 82 of 96, made strong magnets' net moments 14% too large on average, and gave moments to 13 of 22 that have no magnetic order. Its competing phases and elements may have used any of our builds. Put on one zero, their energies agreed within 0.13 meV per atom in nine of ten, but about one magnetic run in fifty ended in another state."}, "notes": ["The moments are spins alone, and a site's is that within a sphere whose radius is about 0.4 of its atom's shortest bond.", "A label such as Y1 counts that element's sites, in the structure's order.", "r²SCAN puts the magnetic metals Cr, Fe and Co too low in energy beside many of their compounds, so one that has been made can seem unstable, most of all where that element is among its competing phases.", "Plain r²SCAN's moments in the antiferromagnetic metals that we tested were about right where the measured ones are large, but 1 to 2 μB too high where those are about 2 μB or less. Plain r²SCAN also gives moments, small or large, to many metals that have no magnetic order."], "caution": "Some of these results are doubtful; see the notes after them.", "values": {"magnetic_order": "antiferromagnetic", "kind_of_order_is_decided_in_this_method": true, "net_moment_μB_per_formula_unit": 0.0, "site_moments_μB": {"Y1": [0.04, -0.04], "Co": [1.71, -1.71]}, "list_of_orders": [{"order": "the ground state's order (spins opposed in all of the Co–Co pairs at 6.68 Å)", "energy_meV_per_magnetic_atom": -17.5}, {"order": "spins opposed in 1/3 of the Co–Co pairs at 6.68 Å", "energy_meV_per_magnetic_atom": -15.0}, {"order": "spins opposed in 2/3 of the Co–Co pairs at 6.68 Å", "energy_meV_per_magnetic_atom": -9.1}, {"order": "parallel spins", "energy_meV_per_magnetic_atom": 0}]}, "structure": {"cell": {"a": 8.831, "c": 12.926}, "sites": [["Y", "3a", 0, 0, 0], ["Y", "3a", 0, 0, 0.3318], ["Co", "3a", 0, 0, 0.5668], ["Zn", "3a", 0, 0, 0.7625], ["Zn", "9b", 0.1613, 0.8387, 0.4959], ["Zn", "9b", 0.1641, 0.8359, 0.1484], ["Zn", "9b", 0.171, 0.829, 0.8447], ["Zn", "18c", 0.0428, 0.3759, 0.329]], "relaxed_in": "r²SCAN", "starting_structure": "a calculated one from the Alexandria database"}, "ground_state": {"method": "r²SCAN", "program": "dft", "energy_above_hull_meV_per_atom": 26}, "notes_on_the_results": {"notes": ["By their coarse meshes of k-points, the list's energies can be several meV off.", "Spins are opposed in all of the Co–Co pairs at 6.68 Å and in none at 8.83 Å. The spins form alternating (001) layers, 4.3 Å apart. With its spins parallel, the net moment is 1.57 μB per formula unit, which counts the spin outside the spheres too.", "This is the lowest state found from five collinear starts. The list's distances and energies, per Co, are from rougher runs with fewer k-points, on the structure relaxed from parallel spins. With the full k-points, and relaxed only where that promised a gain, this state lies 19.3 meV per Co below parallel spins. Relaxing this order promised next to no gain, so its structure is the one to which the parallel start relaxed. The list leaves out the state without moments, which lies at +329."]}}